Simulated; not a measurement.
{"formula": "Y2MnRh3Ge4", "space_group": "P-4m2", "property": "magnetic ground state among collinear orders", "method": {"name": "r²SCAN", "program": "dft", "known_error": "On metals of V to Ni other than oxides and halides in our tests, it told rightly whether a magnet has a net moment or is an antiferromagnet in 82 of 96, made strong magnets' net moments 14% too large on average, and gave moments to 13 of 22 that have no magnetic order. Its competing phases and elements may have used any of our builds. Put on one zero, their energies agreed within 0.13 meV per atom in nine of ten, but about one magnetic run in fifty ended in another state."}, "notes": ["The moments are spins alone, and a site's is that within a sphere whose radius is about 0.4 of its atom's shortest bond.", "A label such as Ge3 counts that element's sites, in the structure's order.", "Plain r²SCAN's moments in the antiferromagnetic metals that we tested were about right where the measured ones are large, but 1 to 2 μB too high where those are about 2 μB or less. Plain r²SCAN also gives moments, small or large, to many metals that have no magnetic order."], "caution": "Some of these results are doubtful; see the notes after them.", "structure": {"cell": {"a": 4.135, "c": 10.38}, "sites": [["Y", "2g", 0, 0.5, 0.2557], ["Mn", "1a", 0, 0, 0], ["Rh", "1b", 0.5, 0.5, 0], ["Rh", "2g", 0, 0.5, 0.6256], ["Ge", "1c", 0.5, 0.5, 0.5], ["Ge", "1d", 0, 0, 0.5], ["Ge", "2g", 0, 0.5, 0.8591]], "relaxed_in": "r²SCAN", "starting_structure": "a calculated one from the Alexandria database"}, "values": {"magnetic_order": "antiferromagnetic", "kind_of_order_is_decided_in_this_method": true, "net_moment_μB_per_formula_unit": 0.0, "site_moments_μB": {"Mn": [3.65, -3.65], "Ge3": [0.06, -0.06, 0.0]}, "list_of_orders": [{"order": "the ground state's order (spins opposed in half of the Mn–Mn pairs at 4.14 Å and all at 10.36 Å)", "energy_meV_per_magnetic_atom": -57}, {"order": "spins opposed in half of the Mn–Mn pairs at 4.14 Å and none at 10.36 Å", "energy_meV_per_magnetic_atom": -56}, {"order": "parallel spins", "energy_meV_per_magnetic_atom": 0}, {"order": "spins opposed in none of the Mn–Mn pairs at 4.14 Å and all at 10.36 Å", "energy_meV_per_magnetic_atom": 8.4}, {"order": "spins opposed in all of the Mn–Mn pairs at 4.14 Å and all at 10.36 Å", "energy_meV_per_magnetic_atom": 101}]}, "ground_state": {"method": "r²SCAN", "program": "dft", "energy_above_hull_meV_per_atom": 72}, "notes_on_the_results": {"notes": ["By their coarse meshes of k-points, the list's energies can be several meV off.", "Spins are opposed in half of the Mn–Mn pairs at 4.14 Å and in all at 5.85 Å. The spins form alternating (101) layers, 3.8 Å apart.", "This is the lowest state found from six collinear starts. The list's distances and energies, per Mn, are from rougher runs with fewer k-points, on the structure relaxed from parallel spins. With the two compared states relaxed and with the full k-points, this state lies 68 meV per Mn below parallel spins. The list leaves out further states, from +107 up."]}}